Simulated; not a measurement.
{"formula": "Ca3Ga3Al2", "space_group": "Cmcm", "property": "relaxed structure and formation energy", "method": {"name": "r²SCAN", "program": "dft", "known_error": "On alloys and other crystals with few anions or none in our tests, it missed measured formation enthalpies by 0.05 eV per atom and volumes by 1.5% on average. Its competing phases and elements may have used any of our builds. Put on one zero, their energies agreed within 0.13 meV per atom in nine of ten, but about one magnetic run in fifty ended in another state."}, "notes": ["A learned potential took the relaxation's first steps, and DFT finished it. No distortion of lower symmetry was looked for, except any that an order of spins or orbitals brings, so the crystal may be unstable against one.", "The hull is built from a list of measured and predicted phases of these elements, in the same method. Most of those were relaxed by a learned potential and then loosely by DFT, which in a few left the potential's cell as it was.", "The states at the Fermi level are averaged over about 0.1 eV.", "A label such as Ca1 counts that element's sites, in the structure's order.", "The formation energy is relative to fcc Ca, α-Ga and fcc Al.", "Our list of phases has no other structure of this formula, so none was compared."], "values": {"formation_energy_eV_per_atom": -0.508, "energy_above_hull_meV_per_atom": 0, "cohesive_energy_eV_per_atom": 3.25, "band_gap_eV": 0.0, "states_at_fermi_level_per_eV_per_atom": 0.27, "unenhanced_sommerfeld_coefficient_mJ_per_K2_per_mol_of_atoms": 0.64, "density_g_per_cm3": 3.51, "volume_Å3_per_atom": 22.65, "magnetic_order": "none", "dimensions_of_bonding": 3, "is_polar": false, "nearest_neighbours_Å": {"Ga–Al": 2.63, "Ca–Ga": 3.14}, "neighbours": {"Ca1": "5 Ga (2 at 3.14, 2 at 3.19 and 1 at 3.27 Å), 4 Al at 3.34 Å and 6 Ca (2 at 3.76 and 4 at 3.83 Å)", "Ca2": "7 Ga at 3.14 to 3.54 Å, 4 Al (2 at 3.17, 1 at 3.25 and 1 at 3.35 Å) and 4 Ca (1 at 3.76, 1 at 3.79 and 2 at 3.83 Å)", "Ga1": "2 Al at 2.67 Å (121° apart) and 7 Ca (2 at 3.14, 4 at 3.17 and 1 at 3.27 Å)", "Ga2": "3 Al (2 at 2.63 and 1 at 2.74 Å), 1 Ga at 2.64 Å and 6 Ca at 3.14 to 3.54 Å", "Al": "4 Ga (2 at 2.63, 1 at 2.67 and 1 at 2.74 Å) and 6 Ca at 3.17 to 3.35 Å"}, "shortest_distances_of_other_pairs_Å": {"Al–Al": 3.65}, "lowest_mixture_of_other_formulas": [{"formula": "Ca2Ga2Al", "space_group": "C2/m", "share_of_atoms": 0.625, "formation_energy_eV_per_atom": -0.509, "structure_is_from": "Alexandria"}, {"formula": "CaAl2", "space_group": "Fd-3m", "share_of_atoms": 0.188, "formation_energy_eV_per_atom": -0.363, "structure_is_from": "the Materials Project"}, {"formula": "CaGa2", "space_group": "P6_3/mmc", "share_of_atoms": 0.188, "formation_energy_eV_per_atom": -0.601, "structure_is_from": "the Materials Project"}], "energy_above_that_mixture_meV_per_atom": -10}, "structure": {"cell": {"a": 4.449, "b": 10.969, "c": 14.854}, "sites": [["Ca", "4c", 0, 0.1295, 0.25], ["Ca", "8f", 0, 0.4159, 0.1115], ["Ga", "4c", 0, 0.8313, 0.25], ["Ga", "8f", 0, 0.1102, 0.036], ["Al", "8f", 0, 0.2884, 0.5932]], "relaxed_in": "r²SCAN", "before_relaxation": {"source": "a calculated one from the Alexandria database", "space_group": "Cmcm", "cell": {"a": 4.494, "b": 10.991, "c": 14.942}, "sites": [["Ca", "4c", 0, 0.1312, 0.25], ["Ca", "8f", 0, 0.4165, 0.1117], ["Ga", "4c", 0, 0.8349, 0.25], ["Ga", "8f", 0, 0.1116, 0.0361], ["Al", "8f", 0, 0.2878, 0.5942]]}}, "notes_on_the_results": {"notes": ["The relaxed crystal is itself among the listed phases, one from Alexandria.", "No moments survive from a start with parallel spins.", "Its electrons could fill whole bands, but these overlap the next by at least 1.75 eV."]}, "run_times": {"relaxation_and_ground_state": ["The learned potential PET-MAD, first guess at the structure, which DFT may not use (16 atoms): 13 s on 4 vCPUs (AMD EPYC).", "r²SCAN single point, 2 runs (16 atoms): 18 s (96 k-points, light settings) and 26 s (24 k-points, spin-polarised) on 4 vCPUs (AMD EPYC).", "r²SCAN single point, 2 runs (16 atoms): 9 s (96 k-points, spin-polarised, light settings) and 13 s (288 k-points) on 16 vCPUs (AMD EPYC).", "r²SCAN relaxation (16 atoms, 120 k-points, 4 steps): 16 s on 16 vCPUs (AMD EPYC).", "r²SCAN single point with band energies (16 atoms, 180 k-points, bands at 150 k-points): 21 s on 16 vCPUs (AMD EPYC).", "Together these used 20 vCPU-minutes."]}}